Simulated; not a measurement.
{"formula": "Pb3Bi2Se6", "space_group": "R-3m", "property": "effective masses", "method": {"name": "r²SCAN+rVV10 without spin–orbit coupling or phonons, as the bare bands' conductivity masses, averaged over each edge's carriers at 300 K", "program": "The DFT code and BoltzTraP2 26.3.1", "known_error": "In our tests on two lead chalcogenides, of whose gaps spin–orbit coupling takes much, masses without it were about four times the measured ones or more."}, "notes": ["A carrier's mass is the harmonic mean over directions.", "The distance to the next band is the least at one k-point, among the states within 0.1 eV of the edge.", "Coordinates of k are in the reciprocal axes of the conventional cell.", "The remaining notes are on the crystal's structure and ground state.", "The ground state's two gaps alone don't show whether spin–orbit coupling has inverted the bands.", "Without spin–orbit coupling, the gap in r²SCAN+rVV10 of a compound of Pb, Bi or Po can be far wider than the real one, as it is in PbTe and Bi₂Te₃.", "With spin–orbit coupling a gap in r²SCAN+rVV10 is usually too narrow, unless the bands are inverted, so it needn't be nearer the real one than the gap without."], "caution": "Some of these results are doubtful; see the notes after them.", "values": {"electron_mass_mₑ": 0.23, "electron_masses_by_direction_mₑ": {"in the ab plane": 0.17, "along c": 0.98}, "electron_density_of_states_mass_mₑ": 0.26, "effective_density_of_conduction_states_at_300_K_per_cm3": 3.2e+18, "conduction_bottom_at": "zone-boundary point k = (0, 0, 1.5)", "distance_to_the_next_conduction_band_eV": 0.29, "hole_mass_mₑ": 0.41, "hole_masses_by_direction_mₑ": {"in the ab plane": 0.34, "along c": 0.65}, "hole_density_of_states_mass_mₑ": 0.38, "effective_density_of_valence_states_at_300_K_per_cm3": 5.8e+18, "valence_top_at": "zone-boundary point k = (0, 0, 1.5)", "distance_to_the_next_valence_band_eV": 0.14}, "structure": {"cell": {"a": 4.243, "c": 61.252}, "sites": [["Pb", "3a", 0, 0, 0], ["Pb", "6c", 0, 0, 0.2737], ["Bi", "6c", 0, 0, 0.4535], ["Se", "6c", 0, 0, 0.0891], ["Se", "6c", 0, 0, 0.1889], ["Se", "6c", 0, 0, 0.363]], "relaxed_in": "r²SCAN+rVV10", "starting_structure": "a calculated one, made by putting other elements into a structure from the Materials Project or the Crystallography Open Database and relaxing it with the learned potential PET-OMat"}, "ground_state": {"method": "r²SCAN+rVV10", "program": "dft", "energy_above_hull_meV_per_atom": 4, "magnetic_order": "none"}, "notes_on_the_results": {"notes": ["Spin–orbit coupling, which is left out, takes much of HSE06's gap, so the real masses may be far from these, and even several times lighter.", "Spin–orbit coupling may invert these bands, which would make these masses false."]}, "run_times": {"this_property": ["r²SCAN+rVV10 single point with band energies, 6 runs (11 atoms, 100 k-points): from 13 s (bands at 28 k-points) to 58 s (bands at 320 k-points) on 16 vCPUs (Intel Xeon), summing to 2.6 min.", "BoltzTraP2, band interpolation and Boltzmann transport (11 atoms, 4 bands, 459 irreducible k-points): 13 s on 4 vCPUs (AMD EPYC).", "Together these used 42 vCPU-minutes."]}}